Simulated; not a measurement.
{"material": "Pb(111) on TiN(110) (rock salt structure)", "family": "metal films on conducting carbides and nitrides", "design": {"metal": "Pb(111)", "substrate": "TiN(110)"}, "interface": "Pb(111) on TiN(110) (rock salt structure)", "metal_structure": "fcc", "model": "A clean film on a clean face, at 0 K. It is strained to a common cell with at least six of its atoms to a layer, and never to a smaller one or a multiple of that, even where the two lattices match, so it usually meets the face at many different sites. The work of adhesion is the work to part them, or twice the metal's surface energy if that is less. The contact angle follows from it by the Young–Dupré equation.", "method": "r²SCAN+rVV10 with PAW at 450 eV, in the DFT code. The learned potential PET-MAD searched for the face's reconstruction and the film's placing, and DFT relaxed the lowest that it found, with the ceramic's lower half held and the film's outer layers rigid. There is no dipole correction. Each material's crystal and surface energy, and an insulator's band edges, were calculated once beforehand, and aren't among this design's timed runs.", "check_against_measurements": {"summary": "The work of adhesion was compared with published wetting, mostly read at second hand (Samsonov 1980, Xiao 1996, Nicholas 1998, Frage 2002, and others). Nearly all is of liquid drops, whose works were divided by 0.78, the median ratio of the liquids' measured tensions to the calculated surface energies. Only six pairs on these crystals were scored, too few for a verdict. Changes between Ag, Cu, Co and Ni on TiN were 0.89 J/m² off, against 1.68 for predicting none. The one change of substrate was 2.7 J/m² off, against a single doubtful angle for Co on ZrN, so the least change is supported only for a change of metal. On TiN and TiC, Ag, Cu, Co and Sn came out 0.5 to 1.2 J/m² too high. Pairs that reacted in the laboratory or were disputed were left out, though some are allowed here, such as Co on TiC. The angle was not scored, and the height is unchecked. Those six are all on the rock salt structure. Two that were found later, Cu on Mo₂C and Ag on Ti₂SnC, were missed by 0.1 and 0.2 J/m². The second was calculated to wet fully, so its value is just twice silver's surface energy. The other structures are unchecked, as are films of Sb, Bi and compounds.", "properties": {"work of adhesion": {"bar": "missed, with an error in a change of 1.30 J/m² where at most 0.45 was allowed, on 4 independent changes where 8 were needed", "least_change_taken_as_resolved": "1.5 J/m²"}}}, "work_of_adhesion_J_per_m2": 0.93, "work_to_part_J_per_m2": 1.65, "work_to_part_before_sides_relax_J_per_m2": 1.97, "work_to_part_by_PET_MAD_J_per_m2": 1.41, "given_back_as_sides_relax_J_per_m2": {"film": 0.2, "ceramic": 0.12}, "contact_angle_degrees": 0, "metal_surface_energy_J_per_m2": 0.47, "ceramic_surface_energy_mean_of_both_faces_J_per_m2": 3.23, "first_layer_above_highest_ceramic_atom_angstrom": 2.44, "first_layer_to_nearest_ceramic_atom": {"Pb–Ti": {"least_angstrom": 2.97, "mean_angstrom": 3.08, "film_atoms": 7, "film_atoms_near_the_least": 7, "near_means_within_angstrom": 0.35}, "Pb–N": {"least_angstrom": 2.63, "mean_angstrom": 3.15, "film_atoms": 7, "film_atoms_near_the_least": 2, "near_means_within_angstrom": 0.35}}, "in_the_top_angstrom_of_a_cell_of_the_bare_face": "1 N and 1 Ti", "area_angstrom2": 75.7, "film_principal_strains": [0.0338, -0.0152], "angle_as_laid_between_film_shortest_in_plane_bond_and_face_shortest_repeat_degrees": 31.2, "k_mesh": [4, 2, 1], "structure_relaxed_by_PET_MAD": {"cell_angstrom": [[-5.975, 0.0, 0.0], [-2.988, -12.675, 0.0], [0.0, 0.0, 29.63]], "elements": ["Ti", "Ti", "Ti", "Ti", "Ti", "Ti", "N", "N", "N", "N", "N", "N", "Ti", "Ti", "Ti", "Ti", "Ti", "Ti", "N", "N", "N", "N", "N", "N", "Ti", "Ti", "Ti", "Ti", "Ti", "Ti", "N", "N", "N", "N", "N", "N", "Ti", "Ti", "Ti", "Ti", "Ti", "Ti", "N", "N", "N", "N", "N", "N", "Ti", "Ti", "Ti", "Ti", "Ti", "Ti", "N", "N", "N", "N", "N", "N", "Ti", "Ti", "Ti", "Ti", "Ti", "Ti", "N", "N", "N", "N", "N", "N", "Pb", "Pb", "Pb", "Pb", "Pb", "Pb", "Pb", "Pb", "Pb", "Pb", "Pb", "Pb", "Pb", "Pb", "Pb", "Pb", "Pb", "Pb", "Pb", "Pb", "Pb", "Pb", "Pb", "Pb", "Pb", "Pb", "Pb", "Pb"], "positions_angstrom": [[-4.482, -6.338, 5.639], [-4.482, -2.113, 5.639], [-1.494, -6.338, 5.639], [-1.494, -2.113, 5.639], [-4.482, -10.564, 5.639], [-7.469, -10.564, 5.639], [-4.482, -8.45, 5.5], [-4.482, -4.224, 5.5], [-7.469, -8.45, 5.5], [-1.494, -4.224, 5.5], [-4.482, -12.675, 5.5], [-7.469, -12.675, 5.5], [-5.976, -8.45, 6.86], [-5.976, -4.225, 6.86], [-2.988, -8.45, 6.86], [-2.988, -4.225, 6.86], [-2.988, -0.0, 6.86], [-0.001, -0.0, 6.86], [-5.975, -6.338, 6.949], [-5.975, -2.113, 6.949], [-2.988, -6.338, 6.949], [-2.988, -2.113, 6.949], [-5.975, -10.563, 6.949], [-2.988, -10.563, 6.949], [-4.482, -6.338, 8.447], [-4.482, -2.112, 8.447], [-1.494, -6.338, 8.447], [-1.494, -2.112, 8.447], [-4.482, -10.563, 8.447], [-7.469, -10.563, 8.447], [-4.482, -8.45, 8.447], [-4.482, -4.225, 8.447], [-7.469, -8.45, 8.447], [-1.494, -4.225, 8.447], [-1.494, 0.0, 8.447], [-4.482, 0.0, 8.447], [-5.976, -8.447, 9.962], [-5.976, -4.225, 9.962], [-2.988, -8.447, 9.962], [-2.989, -4.225, 9.963], [-2.988, 0.001, 9.958], [-0.001, 0.001, 9.958], [-5.974, -6.336, 9.949], [-5.984, -2.113, 9.947], [-2.987, -6.336, 9.949], [-2.977, -2.113, 9.947], [-5.964, -10.56, 9.946], [-2.997, -10.56, 9.946], [-4.482, -6.338, 11.546], [-4.483, -2.111, 11.482], [-1.494, -6.335, 11.542], [-1.495, -2.109, 11.55], [-4.483, -10.562, 11.547], [-7.47, -10.56, 11.474], [-4.481, -8.452, 11.485], [-4.48, -4.227, 11.474], [-7.468, -8.449, 11.47], [-1.493, -4.224, 11.486], [-1.494, -0.0, 11.472], [-4.48, -0.0, 11.449], [-5.985, -8.451, 12.868], [-5.964, -4.215, 12.869], [-2.976, -8.457, 12.868], [-2.996, -4.221, 12.87], [-3.001, 0.004, 12.852], [-5.961, 0.005, 12.849], [-5.975, -6.34, 12.883], [-5.958, -2.118, 12.886], [-2.984, -6.335, 12.883], [-3.003, -2.114, 12.889], [-5.99, -10.561, 12.887], [-2.97, -10.559, 12.887], [-4.49, -8.746, 15.493], [-7.475, -7.368, 15.382], [-4.487, -5.199, 15.409], [-4.485, -12.666, 15.453], [-7.47, -10.789, 14.94], [-10.466, -16.535, 15.5], [-7.465, -14.469, 14.966], [-7.205, -9.024, 18.408], [-4.205, -7.144, 18.341], [-7.195, -5.416, 18.379], [-7.196, -12.618, 18.436], [-10.198, -10.778, 18.04], [-7.206, -16.217, 18.408], [-10.195, -14.48, 18.077], [-9.336, -8.981, 21.27], [-6.348, -7.17, 21.27], [-3.36, -5.359, 21.27], [-9.336, -12.602, 21.27], [-6.348, -10.792, 21.27], [-9.336, -16.224, 21.27], [-6.348, -14.413, 21.27], [-5.352, -8.981, 24.13], [-8.34, -7.17, 24.13], [-5.352, -5.359, 24.13], [-5.352, -12.602, 24.13], [-8.34, -10.792, 24.13], [-11.328, -16.224, 24.13], [-8.34, -14.413, 24.13]]}, "structure_relaxed_by_DFT": {"cell_angstrom": [[-5.975, 0.0, 0.0], [-2.988, -12.675, 0.0], [0.0, 0.0, 29.63]], "elements": ["Ti", "Ti", "Ti", "Ti", "Ti", "Ti", "N", "N", "N", "N", "N", "N", "Ti", "Ti", "Ti", "Ti", "Ti", "Ti", "N", "N", "N", "N", "N", "N", "Ti", "Ti", "Ti", "Ti", "Ti", "Ti", "N", "N", "N", "N", "N", "N", "Ti", "Ti", "Ti", "Ti", "Ti", "Ti", "N", "N", "N", "N", "N", "N", "Ti", "Ti", "Ti", "Ti", "Ti", "Ti", "N", "N", "N", "N", "N", "N", "Ti", "Ti", "Ti", "Ti", "Ti", "Ti", "N", "N", "N", "N", "N", "N", "Pb", "Pb", "Pb", "Pb", "Pb", "Pb", "Pb", "Pb", "Pb", "Pb", "Pb", "Pb", "Pb", "Pb", "Pb", "Pb", "Pb", "Pb", "Pb", "Pb", "Pb", "Pb", "Pb", "Pb", "Pb", "Pb", "Pb", "Pb"], "positions_angstrom": [[-4.482, -6.338, 5.639], [-4.482, -2.113, 5.639], [-1.494, -6.338, 5.639], [-1.494, -2.113, 5.639], [-4.482, -10.564, 5.639], [-7.469, -10.564, 5.639], [-4.482, -8.45, 5.5], [-4.482, -4.224, 5.5], [-7.469, -8.45, 5.5], [-1.494, -4.224, 5.5], [-4.482, -12.675, 5.5], [-7.469, -12.675, 5.5], [-5.976, -8.45, 6.86], [-5.976, -4.225, 6.86], [-2.988, -8.45, 6.86], [-2.988, -4.225, 6.86], [-2.988, -0.0, 6.86], [-0.001, -0.0, 6.86], [-5.975, -6.338, 6.949], [-5.975, -2.113, 6.949], [-2.988, -6.338, 6.949], [-2.988, -2.113, 6.949], [-5.975, -10.563, 6.949], [-2.988, -10.563, 6.949], [-4.482, -6.338, 8.447], [-4.482, -2.112, 8.447], [-1.494, -6.338, 8.447], [-1.494, -2.112, 8.447], [-4.482, -10.563, 8.447], [-7.469, -10.563, 8.447], [-4.482, -8.45, 8.447], [-4.482, -4.225, 8.447], [-7.469, -8.45, 8.447], [-1.494, -4.225, 8.447], [-1.494, 0.0, 8.447], [-4.482, 0.0, 8.447], [-5.975, -8.448, 9.98], [-5.977, -4.226, 9.979], [-2.99, -8.448, 9.978], [-2.988, -4.226, 9.978], [-2.986, 0.001, 9.984], [-0.004, -0.0, 9.981], [-5.976, -6.337, 9.938], [-5.982, -2.114, 9.94], [-2.989, -6.337, 9.938], [-2.983, -2.114, 9.94], [-5.97, -10.561, 9.94], [-2.995, -10.56, 9.941], [-4.485, -6.348, 11.534], [-4.483, -2.109, 11.472], [-1.497, -6.328, 11.529], [-1.498, -2.102, 11.538], [-4.486, -10.57, 11.536], [-7.471, -10.565, 11.465], [-4.484, -8.451, 11.479], [-4.484, -4.226, 11.463], [-7.471, -8.448, 11.462], [-1.496, -4.222, 11.478], [-1.497, 0.001, 11.48], [-4.484, 0.001, 11.453], [-5.989, -8.464, 12.853], [-5.97, -4.209, 12.854], [-2.981, -8.466, 12.853], [-2.999, -4.213, 12.853], [-3.002, 0.002, 12.844], [-5.969, 0.005, 12.841], [-5.98, -6.334, 12.824], [-5.959, -2.121, 12.851], [-2.988, -6.336, 12.824], [-3.011, -2.122, 12.853], [-6.0, -10.552, 12.855], [-2.97, -10.553, 12.856], [-4.496, -8.754, 15.443], [-7.48, -7.324, 15.323], [-4.493, -5.237, 15.353], [-4.501, -12.65, 15.415], [-7.49, -10.818, 15.026], [-10.472, -16.487, 15.439], [-7.508, -14.431, 15.056], [-7.217, -8.983, 18.214], [-4.23, -7.145, 18.191], [-7.212, -5.403, 18.194], [-7.202, -12.617, 18.254], [-10.215, -10.78, 17.999], [-7.214, -16.241, 18.2], [-10.208, -14.445, 18.031], [-9.303, -9.001, 21.012], [-6.315, -7.19, 21.012], [-3.328, -5.38, 21.012], [-9.303, -12.623, 21.012], [-6.315, -10.812, 21.012], [-9.303, -16.244, 21.012], [-6.315, -14.434, 21.012], [-5.319, -9.001, 23.872], [-8.307, -7.19, 23.872], [-5.319, -5.38, 23.872], [-5.319, -12.623, 23.872], [-8.307, -10.812, 23.872], [-11.295, -16.244, 23.872], [-8.307, -14.434, 23.872]]}, "work_of_adhesion_is_capped": "The calculated work to part is larger than the metal's own work of cohesion, so the work of adhesion is the latter. The work to part is the interface's, and a margin of under about 0.1 J/m² doesn't settle which would break first.", "run_times": ["search of a film's placings with PET-MAD (100 atoms): 59 s on 16 vCPUs (AMD EPYC).", "r²SCAN+rVV10 relaxation of a slab, 5 runs (28 to 100 atoms): 36 to 296 s each on 16 vCPUs (AMD EPYC, Intel Xeon)."]}